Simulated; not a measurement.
{"formula": "Zr3Nb2Ir3", "space_group": "P6_3/mcm", "property": "relaxed structure and formation energy", "method": {"name": "r²SCAN", "program": "dft", "known_error": "On alloys and other crystals with few anions or none in our tests, it missed measured formation enthalpies by 0.05 eV per atom and volumes by 1.5% on average. Its competing phases and elements may have used any of our builds. Put on one zero, their energies agreed within 0.13 meV per atom in nine of ten, but about one magnetic run in fifty ended in another state."}, "notes": ["A learned potential took the relaxation's first steps, and DFT finished it. No distortion of lower symmetry was looked for, except any that an order of spins or orbitals brings, so the crystal may be unstable against one.", "The values with spin–orbit coupling rest on a further run, with no atom moved. All the others leave it out.", "The hull is built from a list of measured and predicted phases of these elements, in the same method. Most of those were relaxed by a learned potential and then loosely by DFT, which in a few left the potential's cell as it was.", "In our tests the cohesive energies of 22 transition metals missed by 0.4 eV per atom on average, and a compound carries its elements' errors in proportion.", "The states at the Fermi level are averaged over about 0.1 eV.", "The formation energy is relative to ω-Zr (lower in r²SCAN than its usual form), bcc Nb and fcc Ir.", "Our list of phases has no other structure of this formula, so none was compared."], "structure": {"cell": {"a": 8.037, "c": 5.272}, "sites": [["Zr", "6g", 0.2465, 0, 0.25], ["Nb", "4d", "1/3", "2/3", 0], ["Ir", "6g", 0.5952, 0, 0.25]], "relaxed_in": "r²SCAN", "before_relaxation": {"source": "a guess, made by putting other elements into another crystal's structure, and relaxing or resizing it with learned potentials", "space_group": "P6_3/mcm", "cell": {"a": 8.09, "c": 5.181}, "sites": [["Zr", "6g", 0.246, 0, 0.25], ["Nb", "4d", "1/3", "2/3", 0], ["Ir", "6g", 0.5967, 0, 0.25]]}}, "values": {"formation_energy_eV_per_atom": -0.762, "energy_above_hull_meV_per_atom": 0, "cohesive_energy_eV_per_atom": 7.18, "band_gap_eV": 0.0, "states_at_fermi_level_per_eV_per_atom": 0.85, "unenhanced_sommerfeld_coefficient_mJ_per_K2_per_mol_of_atoms": 1.99, "density_g_per_cm3": 11.67, "volume_Å3_per_atom": 18.43, "magnetic_order": "none", "formation_energy_with_spin_orbit_eV_per_atom": -0.77, "band_gap_with_spin_orbit_eV": 0.0, "states_at_fermi_level_with_spin_orbit_per_eV_per_atom": 0.83, "dimensions_of_bonding": 3, "is_polar": false, "nearest_neighbours_Å": {"Nb–Nb": 2.64, "Nb–Ir": 2.78, "Zr–Ir": 2.8}, "neighbours": {"Zr": "5 Ir (1 at 2.80, 2 at 2.84 and 2 at 2.93 Å), 6 Zr (4 at 3.30 and 2 at 3.43 Å) and 4 Nb at 3.36 Å", "Nb": "2 Nb at 2.64 Å, 6 Ir at 2.78 Å and 6 Zr at 3.36 Å", "Ir": "4 Nb at 2.78 Å, 5 Zr (1 at 2.80, 2 at 2.84 and 2 at 2.93 Å) and 2 Ir at 3.05 Å"}, "lowest_mixture_of_other_formulas": [{"formula": "Nb3Ir", "space_group": "Pm-3n", "share_of_atoms": 0.333, "formation_energy_eV_per_atom": -0.487, "structure_is_from": "the Materials Project"}, {"formula": "Zr5Ir3", "space_group": "P6_122", "share_of_atoms": 0.333, "formation_energy_eV_per_atom": -0.825, "structure_is_from": "the Materials Project"}, {"formula": "ZrIr", "space_group": "Cmcm", "share_of_atoms": 0.333, "formation_energy_eV_per_atom": -0.972, "structure_is_from": "the Materials Project"}], "energy_above_that_mixture_meV_per_atom": -1}, "notes_on_the_results": {"notes": ["The relaxed crystal is itself among the listed phases, one built by analogy with a form of Hf₃Nb₂Ga₃.", "No lower state came from starting with parallel or opposed spins."]}, "run_times": {"relaxation_and_ground_state": ["The learned potential PET-MAD, first guess at the structure, which DFT may not use (16 atoms): 11 s on 4 vCPUs (AMD EPYC).", "r²SCAN single point, 12 runs (16 atoms): from 28 s (175 k-points, light settings) to 69 s (360 k-points) on 4 vCPUs (Intel Xeon), summing to 9.6 min.", "r²SCAN single point, 6 runs (spin-polarised, light settings): from 8 s (16 atoms, 175 k-points) to 26 s (32 atoms, 100 k-points) on 16 vCPUs (AMD EPYC), summing to 94 s.", "r²SCAN relaxation (16 atoms, 175 k-points, 5 steps): 7 s on 16 vCPUs (AMD EPYC).", "r²SCAN single point with band energies (16 atoms, 200 k-points, bands at 88 k-points): 8 s on 16 vCPUs (AMD EPYC).", "r²SCAN single point with density of states (16 atoms, 96 k-points, 768-point k-mesh for the density of states): 12 s on 16 vCPUs (AMD EPYC).", "r²SCAN+SOC single point with density of states (16 atoms, 96 k-points, 768-point k-mesh for the density of states): 34 s on 16 vCPUs (AMD EPYC).", "Together these used 81 vCPU-minutes."]}}